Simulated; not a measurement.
{"formula": "Cs3Sb", "space_group": "Fm-3m", "property": "relaxed structure and formation energy", "method": {"name": "r²SCAN+rVV10", "program": "dft", "known_error": "On compounds with a large volume per atom in our tests, it missed measured formation enthalpies by 0.06 eV per atom and volumes by 1.7% on average. Its competing phases and elements may have used one too. Put on one zero, their energies agreed within 0.13 meV per atom in nine of ten, but about one magnetic run in fifty ended in another state."}, "notes": ["A learned potential took the relaxation's first steps, and DFT finished it. No distortion of lower symmetry was looked for, except any that an order of spins or orbitals brings, so the crystal may be unstable against one.", "The values with spin–orbit coupling rest on a further run, with no atom moved. All the others leave it out.", "The hull is built from a list of measured and predicted phases of these elements, in the same method. Most of those were relaxed by a learned potential and then loosely by DFT, which in a few left the potential's cell as it was.", "A label such as Cs1 counts that element's sites, in the structure's order.", "The formation energy is relative to bcc Cs and rhombohedral Sb.", "The gap in r²SCAN+rVV10 is typically 20 to 30% too narrow, by our tests.", "With spin–orbit coupling a gap in r²SCAN+rVV10 is usually too narrow, so it needn't be nearer the real one than the gap without."], "structure": {"cell": {"a": 9.084}, "sites": [["Cs", "4a", 0, 0, 0], ["Cs", "8c", 0.25, 0.25, 0.25], ["Sb", "4b", 0.5, 0.5, 0.5]], "relaxed_in": "r²SCAN+rVV10", "before_relaxation": {"source": "a calculated one from the Materials Project", "space_group": "Fm-3m", "cell": {"a": 9.246}, "sites": [["Cs", "4a", 0, 0, 0], ["Cs", "8c", 0.25, 0.25, 0.25], ["Sb", "4b", 0.5, 0.5, 0.5]]}}, "values": {"formation_energy_eV_per_atom": -0.573, "energy_above_hull_meV_per_atom": 5, "cohesive_energy_eV_per_atom": 1.86, "band_gap_eV": 1.33, "gap_is_direct": false, "least_direct_gap_eV": 1.48, "density_g_per_cm3": 4.61, "volume_Å3_per_atom": 46.85, "magnetic_order": "none", "formation_energy_with_spin_orbit_eV_per_atom": -0.575, "band_gap_with_spin_orbit_eV": 1.23, "least_direct_gap_with_spin_orbit_eV": 1.38, "dimensions_of_bonding": 3, "is_polar": false, "nearest_neighbours_Å": {"Cs–Cs": 3.93, "Cs–Sb": 3.93}, "neighbours": {"Cs1": "8 Cs at 3.93 Å and 6 Sb at 4.54 Å", "Cs2": "4 Sb at 3.93 Å and 10 Cs (4 at 3.93 and 6 at 4.54 Å)", "Sb": "14 Cs (8 at 3.93 and 6 at 4.54 Å)"}, "lowest_mixture_of_other_formulas": [{"formula": "Cs27Sb10", "space_group": "C2/m", "share_of_atoms": 0.925, "formation_energy_eV_per_atom": -0.559, "structure_is_by_analogy": true}, {"formula": "Cs", "share_of_atoms": 0.075}], "energy_above_that_mixture_meV_per_atom": -56}, "measured": ["Measured: band gap 1.6 eV (DO3).", "Measured on Cs3Sb (alloy, Fd-3m): band gap 1.6 eV (300 K).", "Measured: density 4.4 g/cm³ (cubic)."], "notes_on_the_results": {"notes": ["The crystal lies 5 meV per atom above another structure of this formula, one from our own calculations in space group Pmmn. That structure has a formation energy of −0.578 eV per atom and 47.7 Å³ per atom, and is listed with 8 atoms in its primitive cell. On its own mesh of k-points, that structure's gap is 1.1 eV in r²SCAN+rVV10.", "The relaxed crystal is itself among the listed phases, one from the Materials Project, and the Materials Project or the COD lists a sample in its space group.", "No moments survive from a start with parallel spins.", "The band gap is indirect, from X to Γ. The least direct gap lies at X."]}, "run_times": {"relaxation_and_ground_state": ["r²SCAN+rVV10 single point, 2 runs (4 atoms): 4 s (3×3×3 k-mesh) and 9 s (4×4×4 k-mesh, spin-polarised) on 4 vCPUs (AMD EPYC).", "r²SCAN+rVV10 relaxation, 2 runs (4 atoms): 7 s (4×4×4 k-mesh, 4 steps) and 8 s (6×6×6 k-mesh, 3 steps) on 4 vCPUs (AMD EPYC).", "r²SCAN+rVV10 single point with band energies, 2 runs (4 atoms, 4×4×4 k-mesh): 7 s (bands at 32 k-points) and 7 s (bands at 12 k-points) on 4 vCPUs (AMD EPYC).", "r²SCAN+rVV10+SOC single point with band energies (4 atoms, 3×3×3 k-mesh, bands at 6 k-points): 7 s on 4 vCPUs (AMD EPYC).", "r²SCAN+rVV10+SOC single point with band energies (4 atoms, 3×3×3 k-mesh, with a search for the band edges over many further k-points): 6 s on 16 vCPUs (AMD EPYC).", "Together these used 4.9 vCPU-minutes."]}}